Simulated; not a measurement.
{"formula": "Na6AgBr8", "space_group": "Fm-3m", "property": "electric field gradients and quadrupole couplings", "method": {"name": "r²SCAN+rVV10", "program": "dft", "known_error": "In our tests on 74 crystals, none a known magnet or with a U, 83 quadrupole couplings lay typically 10% from the measured ones, but small ones can be far off, and in four salts with nearly degenerate d orbitals Fe's Mössbauer splittings were mostly 1.6 to 3 times too large."}, "notes": ["The gradients are for atoms at rest. Vzz is the tensor's principal value of largest size. A coupling is the size of eQVzz/h, for the isotope's tabulated quadrupole moment Q (Stone, IAEA, INDC(NDS)-0833, 2021). A site's number counts its element's sites in the structure's order.", "The gradients are those of the magnetic state, whose order, uneven filling of the orbitals or slight distortion can give a site a gradient or an asymmetry that the structure's symmetry forbids. Where it makes a site's atoms differ, the largest is given. An NQR line leaves out the hyperfine field of that order, which would split it.", "The remaining notes are on the crystal's structure and ground state.", "Without a U, r²SCAN+rVV10 can turn an insulating oxide or halide with moments into a metal.", "r²SCAN+rVV10 can give a metal moments that are too large, or that the real one lacks, and can choose the wrong order."], "caution": "Some of these results are doubtful; see the notes after them.", "values": {"sites": {"Na": {"Vzz_1e21_V_per_m2": 0.12, "asymmetry": 0.44, "isotope": "23Na", "quadrupole_coupling_size_MHz": 0.309, "highest_NQR_line_MHz": 0.159}, "Ag": {"Vzz_1e21_V_per_m2": 0.0}, "Br1": {"Vzz_1e21_V_per_m2": 0.0}, "Br2": {"Vzz_1e21_V_per_m2": 16.8, "asymmetry": 0.0, "Vzz_axis": "along ⟨100⟩ (towards a neighbouring Ag)", "isotope": "79Br", "quadrupole_coupling_size_MHz": 126, "highest_NQR_line_MHz": 62.8}}}, "structure": {"cell": {"a": 11.696}, "sites": [["Na", "24d", 0, 0.25, 0.25], ["Ag", "4a", 0, 0, 0], ["Br", "8c", 0.25, 0.25, 0.25], ["Br", "24e", 0.2378, 0, 0]], "relaxed_in": "r²SCAN+rVV10", "starting_structure": "a calculated one from the Alexandria database"}, "ground_state": {"method": "r²SCAN+rVV10", "program": "dft", "energy_above_hull_meV_per_atom": 24, "magnetic_order": "ferromagnetic"}, "notes_on_the_results": {"notes": ["By Löwdin's projections, Br2's p orbital along the axis of Vzz holds 1.78 electrons, and the two across it 1.92 each on average. These counts move charge from anions to cations, so they compare only between sites with like neighbours, and to about 0.03 electron. In our tests an imbalance of under 0.2 electron followed the gradient poorly.", "At Na, a coarser mesh of k-points may change the gradient by up to a quarter, or by 0.04 × 10²¹ V/m² where it is small.", "The remaining notes are on the crystal's structure and ground state.", "The Ag ions lie on a symmetry axis and, by a rough count from the net moment, may have their d level partly filled. Uniform strains that split it led to no clearly lower state, but no run started from a Jahn–Teller distortion that alternates from ion to ion. So r²SCAN+rVV10 could have missed a gap that needs such a distortion, or an order of the orbitals or charges.", "The ground state's Fermi level lies about 0.2 eV below a gap of about 3.7 eV, with 1 hole between them for every 15 atoms."]}, "run_times": {"this_property": ["r²SCAN+rVV10 single point with electric field gradients, 2 runs (15 atoms, spin-polarised): 26 s (6×6×6 k-mesh) and 74 s (8×8×8 k-mesh) on 16 vCPUs (Intel Xeon).", "r²SCAN+rVV10 single point (15 atoms, 8×8×8 k-mesh, spin-polarised): 34 s on 16 vCPUs (Intel Xeon).", "Together these used 36 vCPU-minutes."]}}